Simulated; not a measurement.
{"film": "amorphous In–Ga–Zn oxide (In:Ga:Zn = 1:4:1)", "defect": "one H in an oxygen vacancy", "method": "Plane-wave PAW DFT in VASP 6.6.1, with the potentials In_d, Ga_d_GW, Zn, O and H, at 450 eV, in a periodic amorphous cell of about 72 metal atoms, made self-consistent at the one k-point (¼, ¼, ¼). Each run begins with a rough one in PBEsol, which in a charged cell gives a BRMIX warning, as it starts from neutral atoms. Every run is a single point at a structure that r²SCAN relaxed in our DFT code, in a cell that a learned potential had quenched. A defect's structure is a minimum from a search about one site. It needn't be the lowest there, nor its charge the stable one. The cell has one defect for about 100 O, and a uniform background cancels any charge. Its O are matched to the perfect film's by the least movement, which also names any vacant site, and a distance from the defect is from the nearest of that site and its H. r²SCAN and LAK are meta-GGAs, and HSE06 is a screened hybrid. A shift is a core electron's binding energy, as XPS sees it, less its element's mean in the perfect cell. An initial-state shift has no hole, and is that of the depth of r²SCAN's 1s level, for the metals too. A shift with the hole comes from the cost in total energy of taking an electron from one atom's O 1s, In 3d, Ga 2p or Zn 2p shell and out of the cell, while the valence electrons relax, without spin, and the atoms and the other core electrons are held. That cost less the 1s level's depth is set against its mean over eight O, or two atoms of that metal, drawn at random from the perfect cell, and the difference is added to the initial-state shift. A defect's cell is aligned with the perfect one on the levels of the half of the atoms that lie furthest from the defect. The atoms described are any hydroxyl's O, the nearest metal to any H on metal and, where electrons are trapped, the nearby metal or pair of metals whose spheres gain most s electrons in r²SCAN. Beside an H, those must also match the metals that hold the electrons in our DFT code. If that leaves no O or no metal, the most changed one is added, which is that within 4 Å whose 1s level the defect moves most, up or down. In, Ga and Zn count as bonded to O within 2.65, 2.35 and 2.5 Å, and to H within 2.45, 2.2 and 2.25, and H to O within 1.3.", "film's_making": "The film is modelled by 8 cubic, periodic and stoichiometric cells of 174 atoms, with no surface and no hydrogen of their own. A learned potential cooled each from a melt, at 10 K/ps from 1,900 to 700 K, at no pressure. r²SCAN relaxed the cells to zero pressure, though a cube keeps a shear stress of about 1 GPa, and aged them: it put a vacancy (neutral, and +2) or a proton at each O, or a hydride beside each metal atom, relaxed, undid that and relaxed again, and kept any form that was over 0.04 eV lower with no O–O or metal–metal bond. A wider search can still find lower ones. A sputtered or ALD film isn't made so, and its structure may differ.", "known_errors": "An initial-state shift can have the wrong sign beside a defect: in our first 450 or so defects, r²SCAN's hole added 0.4 to 1.0 eV at a hydroxyl, and took 0.3 to 1.0 eV from a metal with trapped electrons, 0.2 ± 0.1 from a hydride's metal and 0.1 ± 0.2 from an O beside a vacancy. Beside a charged defect that was alone, with no free carriers, the shifts would be roughly 0.2 eV higher for each positive charge and lower for each negative one, which can be 100% of them, and that isn't added. The few drawn atoms leave the zero of the shifts with a hole unsure by about 0.04 eV, or 8% of a shift of 0.5 eV. In five defects' cells, a cutoff of 600 eV or four k-points moved r²SCAN's shifts by at most 0.01 eV, or 2% of their mean size. Between gases, such shifts were within about 5% of those of PySCF with all electrons, though each metal had only two or three gases. No larger cell was tried, and no second code has repeated a film.", "lab_check": "Against hydroxyls' measured O 1s shifts in eight crystalline hydroxides and oxyhydroxides, r²SCAN's were 14% (0.16 eV) off on average, mostly too small, which passes our bar of 25%. LAK's and HSE06's were 12% off. In amorphous InGaZnO₄, ZnGa₂O₄ and ZnAl₂O₄, seven separations of O 1s from a metal's line, less the same in that metal's own oxide, were 92% (0.23 eV) off in r²SCAN, which misses that bar, though the sources themselves scatter by 0.1 to 0.3 eV. The shifts of metal–metal bonds in GaSe and InSe had the right sign and were 33% too small, but are too few for a test. No shift at a vacancy or a hydride was checked.", "series": "XPS shifts: single H atoms in oxygen vacancies in amorphous In–Ga–Zn oxide (In:Ga:Zn = 1:4:1)", "cell": {"name": "cell 5, site 133", "atoms_with_no_defect": "In12 Ga48 Zn12 O102", "side_Å": 12.86, "film's_density_g/cm³": 5.53}, "charge": "−1", "hydrogen_is": "H on metal", "metals_about_the_vacant_site_in_the_perfect_film": "Ga3Zn", "atoms_within_4_Å_of_the_defect_or_described_below,_by_their_numbers_in_this_cell,_xyz_in_Å": "the vacant site: -0.14 1.59 0.52; H 173: 0.00 0.00 0.00; Ga 59: 1.19 2.08 0.01; Zn 60: -0.72 0.52 -1.37; Zn 70: 0.53 -1.69 -0.12; Ga 55: 0.21 1.56 2.32; Ga 29: -2.37 2.40 0.49; O 159: -2.21 1.07 1.69; O 92: 0.08 -1.71 1.74; O 165: -0.78 -1.48 -1.83; O 122: -1.89 2.02 -1.27; O 171: 1.09 1.39 -1.87; O 124: -1.37 3.98 0.76; O 169: 2.73 0.90 0.00; Ga 20: 2.34 -0.06 -1.86; O 81: 1.60 3.89 -0.34; O 107: 2.21 -1.77 -1.06; O 163: 0.24 3.30 3.05; O 84: 1.68 0.45 2.87; O 104: -2.69 -2.05 0.38; Ga 35: -1.39 -2.75 1.59; O 111: -0.64 0.78 3.88; Ga 48: -2.66 -1.78 -1.48; Ga 51: 3.10 0.29 1.73; Ga 46: -0.50 4.82 2.22; Zn 66: 0.38 -0.97 3.53; Ga 14: -0.20 -1.13 -3.56; O 106: -0.73 0.65 -3.76; O 116: -0.52 -3.88 0.13; O 109: 1.59 -0.88 -3.51; Ga 12: -1.91 3.28 -2.65", "about_this_form": ["A wider search in r²SCAN has since found a lower form at this site and charge.", "In r²SCAN this form's highest filled level lies over the conduction edge or within 0.3 eV of it, so in a larger cell the band may take its electrons.", "Its H is bonded as at charge +1, and metals nearby trap the two further electrons. Except in Ga-rich films with no In, such forms nearly always lie over their site's form at +1 in HSE06, even with the Fermi level at the conduction edge."], "atoms": [{"line": "O 1s of atom 165", "is": "the most changed O within 4 Å", "neighbours_(and_how_many_O_each_metal_has)": "Ga at 1.86 Å (4 O), Ga at 1.94 Å (5 O), Zn at 2.05 Å (4 O), Zn at 2.17 Å (4 O)", "from_the_defect_Å": 2.48, "in_the_perfect_film": "Ga at 1.93 Å (4 O), Zn at 1.94 Å (5 O), Ga at 2.01 Å (5 O), Zn at 2.15 Å (4 O)", "moved_from_there_Å": 0.36, "initial-state_shift_in_r²SCAN_eV": -0.07, "of_which_the_change_from_the_perfect_film_eV": -0.6, "shift_with_the_hole_eV": {"r²SCAN": -0.15, "LAK": -0.19, "HSE06": -0.16}}, {"line": "Zn 2p of atom 60", "is": "the nearest metal to an H on metal", "neighbours": "O at 1.90, 2.05, 2.07 and 2.39 Å; H at 1.64 Å; nearest metal Ga at 2.79 Å", "from_the_defect_Å": 1.64, "in_the_perfect_film": "O at 1.89, 1.94, 2.04, 2.20 and 2.34 Å; nearest metal Ga at 2.76 Å", "moved_from_there_Å": 0.18, "initial-state_shift_in_r²SCAN_eV": 0.38, "of_which_the_change_from_the_perfect_film_eV": 0.08, "shift_with_the_hole_eV": {"r²SCAN": -0.11, "LAK": -0.15, "HSE06": -0.13}}, {"line": "Ga 2p of atom 55", "is": "a metal with a share of the trapped electrons", "neighbours": "O at 1.88, 1.92 and 1.94 Å; nearest metal Ga at 2.56 Å", "from_the_defect_Å": 1.84, "in_the_perfect_film": "O at 1.88, 1.90, 1.90, 1.90 and 2.16 Å; nearest metal Zn at 2.72 Å", "moved_from_there_Å": 0.42, "s_electrons_gained_in_r²SCAN": 0.11, "initial-state_shift_in_r²SCAN_eV": -0.34, "of_which_the_change_from_the_perfect_film_eV": 0.07, "shift_with_the_hole_eV": {"r²SCAN": -0.88, "LAK": -0.9, "HSE06": -0.94}}, {"line": "Ga 2p of atom 59", "is": "a metal with a share of the trapped electrons", "neighbours": "O at 1.89, 1.94 and 2.01 Å; nearest metal Ga at 2.56 Å", "from_the_defect_Å": 1.5, "in_the_perfect_film": "O at 1.80, 1.85, 1.86 and 1.89 Å; nearest metal Zn at 2.82 Å", "moved_from_there_Å": 0.41, "s_electrons_gained_in_r²SCAN": 0.1, "initial-state_shift_in_r²SCAN_eV": -0.19, "of_which_the_change_from_the_perfect_film_eV": -0.1, "shift_with_the_hole_eV": {"r²SCAN": -0.77, "LAK": -0.79, "HSE06": -0.84}}], "other_atoms_within_4_Å": {"columns": "the atom (and its neighbours), its distance from the defect in Å, its initial-state shift in r²SCAN, and the change in that from the perfect film, in eV", "rows": ["Zn 70 (4 O and 1 H, was 4 O) 1.78 0.11 -0.14", "Ga 29 (4 O, was 5 O) 2.37 -0.02 0.01", "O 159 (Ga2, was Ga3) 2.44 -0.32 -0.18", "O 92 (GaZn2) 2.44 -1.17 -0.33", "O 122 (Ga2Zn) 2.54 0.08 0.17", "O 171 (InGa2Zn) 2.57 -0.14 -0.25", "O 124 (InGa2) 2.69 -0.20 -0.04", "O 169 (InGa3) 2.87 -0.31 -0.20", "Ga 20 (5 O) 2.99 -0.12 -0.14", "O 81 (InGaZn) 3.01 -0.31 -0.38", "O 107 (Ga2Zn) 3.02 -0.23 -0.18", "O 163 (InGa2) 3.08 -0.20 -0.09", "O 84 (Ga2Zn) 3.19 -0.79 0.03", "O 104 (Ga3) 3.40 -0.36 -0.06", "Ga 35 (5 O) 3.47 -0.29 -0.13", "O 111 (Ga2Zn) 3.50 -0.61 -0.01", "Ga 48 (5 O) 3.53 -0.07 -0.10", "Ga 51 (4 O) 3.56 -0.55 -0.04", "Ga 46 (5 O) 3.66 -0.35 -0.09", "Zn 66 (5 O) 3.68 -0.59 -0.18", "Ga 14 (4 O) 3.74 0.06 -0.19", "O 106 (In2GaZn) 3.89 -0.13 0.04", "O 116 (Ga3Zn) 3.92 0.03 -0.28", "O 109 (Ga2Zn) 3.95 -0.27 -0.05", "Ga 12 (4 O) 4.00 0.37 0.05"]}, "initial-state_shifts_in_r²SCAN_of_the_cell's_101_O": {"mean_change_from_the_perfect_film_of_the_16_within_4_Å_eV": -0.15, "greatest_eV": {"here": 1.22, "at_the_same_sites_in_the_perfect_film": 1.21}, "number_over_+0.8_eV": {"here": 2, "at_the_same_sites_in_the_perfect_film": 3}}, "rough_addition_to_the_shifts_beside_the_defect_if_it_were_alone,_with_no_background_or_free_carriers,_as_a_point_charge_in_the_film's_calculated_static_permittivity_eV": -0.22, "mean_seconds_for_one_hole_on_16_vCPUs,_with_the_last_two_starting_from_r²SCAN's_orbitals": {"the start in PBEsol": 272, "r²SCAN": 490, "LAK": 450, "HSE06": 2836}, "run_times": ["r²SCAN ground state, with core levels and field gradients, in VASP, 2 runs (174 atoms): 490 to 882 s each on 16 vCPUs (Intel Xeon).", "single points with a core hole in r²SCAN, then LAK, then HSE06, in VASP, 4 runs (174 atoms): 3,506 to 5,086 s each on 16 vCPUs (AMD EPYC, Intel Xeon).", "LAK ground state, with core levels and field gradients, in VASP (174 atoms): 652 s on 16 vCPUs (Intel Xeon).", "HSE06 ground state, with core levels and field gradients, in VASP (174 atoms): 5,269 s on 16 vCPUs (AMD EPYC)."]}